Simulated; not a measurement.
{"formula": "BiMg2MnO6", "space_group": "R3", "property": "Bader charges", "method": {"name": "r²SCAN+U (U = 1.7 eV on Mn), with Bader's analysis of the density", "program": "our DFT code", "known_error": "In our tests on over 100 crystals, our DFT code's and VASP's mean charges of an element differed by 0.01 e in the median, and by about 0.3 e at most, in perchlorates, where our DFT code's match a calculation with all the electrons."}, "notes": ["A Bader charge is not an oxidation state: in a salt it's usually smaller, and in an alloy it also counts how the atoms share the space.", "Our own script averages the atoms' charges, and gives any maximum of the density on a bond between two like atoms of a non-metal or metalloid to those atoms.", "The values leave out spin–orbit coupling.", "The remaining notes are on the crystal's structure and ground state.", "In our tests on oxides, the gap in r²SCAN with a U missed measured ones by 0.5 eV on average, and was about as often too wide as too narrow.", "r²SCAN+U can choose the wrong magnetic order, or give one to a crystal that really has none."], "structure": {"cell": {"a": 5.222, "c": 14.027}, "sites": [["Bi", "3a", 0, 0, 0], ["Mg", "3a", 0, 0, 0.21], ["Mg", "3a", 0, 0, 0.7215], ["Mn", "3a", 0, 0, 0.515], ["O", "9b", -0.0018, 0.6427, 0.7835], ["O", "9b", 0.0681, 0.3748, 0.2736]], "relaxed_in": "r²SCAN+U (U = 1.7 eV on Mn)", "starting_structure": "a calculated one from the Alexandria database"}, "values": {"mean_charges_e": {"Bi": 2.15, "Mg": 1.75, "Mn": 2.01, "O": -1.28}, "mean_basin_volumes_Å3": {"Bi": 15.3, "Mg": 4.6, "Mn": 7.0, "O": 13.1}}, "ground_state": {"method": "r²SCAN+U", "program": "our DFT code", "energy_above_hull_meV_per_atom": 110, "magnetic_order": "ferromagnetic"}, "run_times": {"this_property": ["Our DFT code, r²SCAN+U single point with Bader charges (10 atoms, 1,024 k-points, spin-polarised): 44 s on 16 vCPUs (AMD EPYC)."]}}